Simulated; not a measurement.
{"step": "SiH2I2* → SiH2I* + I*", "covered_by": "N(CH3)2*, 5 in the cell, or 3.7 a nm²", "face": "Mo₃Si(110)", "about": "Part of a network of reactions for the thermal atomic layer deposition of Mo3Si on itself. The slab was cut from the crystal at rev-vdW-DF2's lattice (a = 4.891 Å), and is 6.7 Å thick, with its lowest 44% of atoms held and Si outermost. In rev-vdW-DF2 it had the lowest surface energy of 15 endings of 5 low-index faces that aren't polar, each in its smallest cell, at chemical potentials midway between those of the film's equilibria with its two neighbouring solids. In rev-vdW-DF2's tests of this slab with Cl, CO and an adatom, a finer k-mesh than the energies' moved an energy of adsorption by up to 0.008 eV (0.5%), a wider cell (where the site was the same) by 0.005 eV (0.3%), and more held layers by 0.05 eV (3.1%), where the percentages are of those energies' mean size.", "method": "Plane-wave PAW DFT in our DFT code. rev-vdW-DF2 made the structures and vibrations, from starts that learned potentials proposed, and r²SCAN+rVV10, optB88-vdW and RPBE are single points on those structures. optB88-vdW is close kin to rev-vdW-DF2, so their agreement shows little. RPBE has no dispersion, so it binds large fragments too weakly, to the slab and to each other. A star marks what is adsorbed. Energies are electronic, with no zero-point energy unless they say so. PET-MAD ran with D3 dispersion. The slab is Mo48Si24, with its lowest 32 atoms held, in a cell of 1.35 nm² by 22.5 Å, with a dipole correction. Its k-mesh is 2×2 shifted for structures and 3×3 shifted for energies, which are extrapolated from a Gaussian smearing of 0.2 eV. Each energy had a search for lower electronic states. rev-vdW-DF2's also tested for a magnet, and the other methods have spin only where it found one. In a bond or a structure the slab's atoms are marked (s) and the layer's (l), and z is from the slab's highest atom under the layer alone. Atoms count as bonded within 1.22 times the sum of their covalent radii plus 0.1 Å, and hollows of different stacking aren't told apart. Wavenumbers are with the slab held still, so by the reduced mass the stretch of a bond to one of its atoms is too low, by up to about half where that atom is much the lighter. The layer is held still too, so the stretch of a heavy atom's bond to one of its light atoms can be several times too low. The layer's copies are spectators, and whatever the equation names is added to them. Every structure has that same count, which stay whole on the slab but are arranged anew, and its energy is taken against the layer alone, as its own search arranged it, which needn't be the lowest way. What is added can squeeze the spectators into the rest of a small cell, which can cost more than on a wide face at this coverage. Only a metal atom that is added, bare or in a complex, may bond to spectators, and not if one of its ligands is their like. Any other bond to one counts as another species, and so as another step. Whether such a layer would form, or last at a process's temperature, isn't tested here. Each reactant and product is at its lowest found, in a cell of its own with the whole layer. But SiH2I2* was sought by landing the free molecule, so a lower form may lie behind a barrier. A path may pass through such a form, and the values still count from the given one.", "the_layer_alone_in_rev-vdW-DF2": {"copies_by_their_bonds": {"N to 1 Mo and 1 Si": 3, "N to 1 Si": 2}}, "search": "The learned potential PET-MAD began 18 scans and 40 guesses with the bonds half made, tried tops in 64 further arrangements of the spectators, and refined the lowest. DFT tried 1 of its lowest paths, and a lower one may exist. Moves between sites, of the spectators too, are taken to be faster than the step.", "known_errors": ["Against 15 barriers of small molecules on Ru, Rh, Ir and NiAl, derived from measurements (three are those of functionals that match molecular beams, one of them RPBE), the mean absolute error was 0.41 eV (46% of the mean size) in rev-vdW-DF2, 0.50 (55%) in r²SCAN+rVV10, 0.35 (39%) in optB88-vdW and 0.16 (18%) in RPBE. On average rev-vdW-DF2 put the 7 from the gas 0.56 eV (77%) too low, the 5 splittings on the surface 0.29 eV (31%) too low and the 3 recombinations 0.28 eV (22%) too high. In rev-vdW-DF2, 29 differences between them of over 0.2 eV (0.87 on average) were 58% off, and 86% had the right sign. So rev-vdW-DF2 missed our pass mark (0.2 eV and 25%, with differences under 50% off and 85% right in sign). RPBE met it. Trends between faces are barely tested. No measured case had a halogen, a precursor or a large ligand, or was on Mo or a silicide.", "That check is of clean faces. Among spectators only two values were checked, water's binding among O on Ru and CO's barrier to burning among O on Rh (with 0.44 of a layer, against the measured 0.5), and the mean absolute error was 0.18 eV (20% of the mean size) in rev-vdW-DF2, 0.33 (37%) in r²SCAN+rVV10, 0.18 (21%) in optB88-vdW and 0.27 (30%) in RPBE. These are too few for a pass.", "A lower arrangement may exist. A fragment that is no step's reactant has seldom had such a start.", "Of 161 random states and tops on covered faces, a search twice as long from another seed found one lower by over 0.1 eV for 29 (18%), by 1.12 eV at most, and only a higher one for 25. It found one for 1 of the 2 that had none.", "In 14 random cases with no spin in the narrower cells, VASP's r²SCAN+rVV10 gave the saddles' heights over their two ends within 0.008 eV of this program's on average (1.0% of their mean size), and 0.04 eV at worst."], "outcome": "The top is a saddle that was converged on DFT's forces, with a negative curvature along its mode. DFT relaxations from its two sides gave the structures before and after it. Those could stop at 0.05 eV/Å, so either may be a shelf and no true minimum.", "top_above_the_reactants_eV": {"covered": {"rev-vdW-DF2": 0.11, "r²SCAN+rVV10": 0.11, "optB88-vdW": 0.11, "RPBE": 0.13, "range": "0.02 eV, 17% of their mean size (0.00 eV without RPBE)"}, "clean": {"rev-vdW-DF2": 0.15, "r²SCAN+rVV10": 0.14, "optB88-vdW": 0.16, "RPBE": 0.19}}, "top_above_the_free_molecule_eV": {"covered": {"rev-vdW-DF2": -1.2, "r²SCAN+rVV10": -1.42, "optB88-vdW": -1.17, "RPBE": 0.57, "range": "1.99 eV, 183% of their mean size (0.25 eV without RPBE)", "signs": "differ, but only by RPBE's"}, "clean": {"rev-vdW-DF2": -1.72, "r²SCAN+rVV10": -1.83, "optB88-vdW": -1.58, "RPBE": -0.72}}, "top_above_the_products_eV": {"covered": {"rev-vdW-DF2": 0.66, "r²SCAN+rVV10": 0.56, "optB88-vdW": 0.82, "RPBE": 0.94, "range": "0.38 eV, 51% of their mean size (0.26 eV without RPBE)"}, "clean": {"rev-vdW-DF2": 0.39, "r²SCAN+rVV10": 0.22, "optB88-vdW": 0.53, "RPBE": 0.25}}, "reaction_energy_eV": {"covered": {"rev-vdW-DF2": -0.56, "r²SCAN+rVV10": -0.45, "optB88-vdW": -0.7, "RPBE": -0.81, "range": "0.36 eV, 57% of their mean size (0.25 eV without RPBE)", "signs": "agree"}, "clean": {"rev-vdW-DF2": -0.24, "r²SCAN+rVV10": -0.08, "optB88-vdW": -0.37, "RPBE": -0.06}}, "rise_of_the_top_from_the_clean_face_eV": {"rev-vdW-DF2": 0.53, "r²SCAN+rVV10": 0.4, "optB88-vdW": 0.41, "RPBE": 1.28, "range": "0.88 eV, 134% of their mean size (0.13 eV without RPBE)", "signs": "agree"}, "rates": {"about": "By transition-state theory, at kT/h over the highest in free energy of the top and the two sides, with no tunnelling, diffusion or count of equivalent paths. Where two fragments meet, a constant is per site, and is to be multiplied by both coverages. The adsorbate's atoms vibrate harmonically on a rigid slab, with imaginary modes and those under 50 cm⁻¹ raised to that, which understates the entropy of what is loosely bound. They leave out the layer's own vibrations and the entropy of its arrangements.", "°C": [200, 300, 400], "forward": {"rev-vdW-DF2_zero_point_change_to_the_top_eV": -0.01, "rev-vdW-DF2_prefactor_over_the_top_at_300_°C_per_s": "2.6e+12", "log10_rate_constant_per_s": {"rev-vdW-DF2": [11.4, 11.6, 11.7], "r²SCAN+rVV10": [11.4, 11.6, 11.7], "optB88-vdW": [11.4, 11.6, 11.7], "RPBE": [11.2, 11.4, 11.6], "range": [0.2, 0.2, 0.1], "range_without_RPBE": [0.0, 0.0, 0.0]}}, "backward": {"rev-vdW-DF2_zero_point_change_to_the_top_eV": -0.04, "rev-vdW-DF2_prefactor_over_the_top_at_300_°C_per_s": "2.7e+12", "log10_rate_constant_per_s": {"rev-vdW-DF2": [5.8, 7.0, 7.8], "r²SCAN+rVV10": [6.9, 7.9, 8.6], "optB88-vdW": [4.2, 5.7, 6.7], "RPBE": [2.9, 4.6, 5.8], "range": [4.0, 3.3, 2.8], "range_without_RPBE": [2.7, 2.2, 1.9]}}, "from_the_gas": {"about": "Of an ideal gas that is trapped at every collision, and then either leaves or takes this step, on 15 sites a nm². It assumes a free way to where the path begins, which may be a ready hole in the layer, so the real chance may be orders of magnitude lower.", "collisions_per_site_and_s_at_10_Pa": [4800.0, 4400.0, 4000.0], "log10_chance_per_collision_if_the_way_in_is_free": {"rev-vdW-DF2": [0.0, 0.0, 0.0], "r²SCAN+rVV10": [0.0, 0.0, 0.0], "optB88-vdW": [0.0, 0.0, 0.0], "RPBE": [-11.4, -10.2, -9.4], "range": [11.4, 10.2, 9.4], "range_without_RPBE": [0.0, 0.0, 0.0]}}}, "in_rev-vdW-DF2": {"apart": {"SiH2I2*": "Si to 2 Mo and 2 Si; H to 1 Mo (×2)", "I*": "I to 1 Mo", "SiH2I*": "Si to 2 Mo and 2 Si; H to 1 Mo"}, "along_the_path": {"before": {"eV_against_the_top_on_the_structures_mesh": -0.1, "parting_Si2–I5_Å": 2.63, "bonded": "Si to 2 Mo and 2 Si; H to 1 Mo (×2); I to 1 Si"}, "top": {"eV_against_the_top_on_the_structures_mesh": 0.0, "parting_Si2–I5_Å": 3.11, "bonded": "Si to 2 Mo and 2 Si; H to 1 Mo (×2); I to 1 Si"}, "after": {"eV_against_the_top_on_the_structures_mesh": -0.28, "parting_Si2–I5_Å": 3.92, "bonded": "Si to 2 Mo and 2 Si; H to 1 Mo (×2); I to 1 Mo and 1 Si"}}, "at_the_top": {"bonds_to_the_slab_Å": {"Si2–Si(s)": [2.44, 2.78], "Si2–Mo(s)": [2.48, 2.55], "H3–Mo(s)": [1.82], "H4–Mo(s)": [1.89], "I5–Si(s)": [2.75]}, "own_bonds_Å": {"I1–Si2": 2.5, "Si2–H3": 1.73, "Si2–H4": 1.66, "Si2–I5": 3.11}, "bader_charge_e": -0.72, "bader_charges_e": {"I1": -0.45, "Si2": 1.13, "H3": -0.46, "H4": -0.53, "I5": -0.43}, "work_function_eV": {"the_layer_alone": 3.42, "with_it": 3.95}, "wavenumbers_cm-1": "32i 46 59 65 78 92 144 237 402 486 606 966 1094 1439 1546", "to_the_nearest_spectators_Å": ["I5–H(l) 2.89", "Si2–H(l) 2.93", "I5–H(l) 2.97"], "structure_Å": "I1 0.00 0.00 3.58; Si2 0.98 0.03 1.28; H3 0.72 1.73 1.16; H4 1.81 -1.41 1.21; I5 3.75 0.73 2.53; Mo(s) 1.66 -1.46 -0.68; Mo(s) 0.82 1.57 -0.65; Si(s) -0.83 -0.63 -0.21; Si(s) 3.25 0.72 -0.18; H(l) 4.10 3.51 3.20; H(l) -0.27 -2.61 1.57; H(l) 4.36 -2.17 2.19"}}, "notes": ["In RPBE the reactant lies above the free molecule at this structure, so barriers and rates from that state mean little there."], "doubts": ["The barrier to getting through the layer from the gas has no estimate here, and may be what limits this step.", "Some of these results are doubtful; see the notes after them."], "notes_on_the_results": {"doubts": ["In rev-vdW-DF2 2 of 5 starts of SiH2I2* on the clean face didn't stay as they were. The lowest of those became SiHI2* + H*, 0.04 eV below the given state, which may be short-lived.", "On PET-MAD 36 of 112 starts of SiH2I2* on the clean face broke up, so it may split as it lands. Its state is only the lowest that stayed whole.", "In rev-vdW-DF2 2 of 5 starts of SiH2I* on the clean face didn't stay as they were. The lowest of those became SiH2* + I*, 0.51 eV below the given state, which may be short-lived."]}, "run_times": ["a search for a fragment's layers with the learned potential PET-MAD (162 atoms): 3,865 s on 16 vCPUs (AMD EPYC).", "anneals by molecular dynamics, and relaxations with a learned potential, and not DFT (117 atoms): 123 s on one shared H100.", "relaxations with a learned potential, and not DFT (117 atoms): 2 s on one shared H100.", "rev-vdW-DF2 relaxation of a slab in our DFT code, 5 runs (117 atoms): 153 to 322 s each on 16 vCPUs (AMD EPYC, Intel Xeon).", "rev-vdW-DF2 single point on a slab in our DFT code, with a search for lower electronic states, 4 runs (117 to 122 atoms): 31 to 382 s each on 16 vCPUs (AMD EPYC).", "a search for a fragment's poses with the learned potential PET-MAD (77 atoms): 943 s on 16 vCPUs (AMD EPYC).", "a search for a step's saddles with the learned potential PET-MAD, 2 runs (77 to 122 atoms): 883 to 1,903 s each on 16 vCPUs (AMD EPYC).", "a search for a fragment's poses among spectators with the learned potential PET-MAD (122 atoms): 1,550 s on 16 vCPUs (Intel Xeon).", "rev-vdW-DF2 search for a saddle and its ends in our DFT code, with the learned potential PET-MAD choosing the steps (122 atoms): 1,539 s on 16 vCPUs (Intel Xeon).", "r²SCAN+rVV10 single point on a slab in our DFT code, with a search for lower electronic states, 2 runs (117 to 122 atoms): 248 to 651 s each on 16 vCPUs (AMD EPYC, Intel Xeon).", "optB88-vdW single point on a slab in our DFT code, with a search for lower electronic states, 2 runs (117 to 122 atoms): 50 to 80 s each on 16 vCPUs (AMD EPYC, Intel Xeon).", "RPBE single point on a slab in our DFT code, with a search for lower electronic states, 2 runs (117 to 122 atoms): 66 to 68 s each on 16 vCPUs (Intel Xeon).", "rev-vdW-DF2 force constants of an adsorbate by finite differences in our DFT code (122 atoms): 1,099 s on 16 vCPUs (Intel Xeon)."]}